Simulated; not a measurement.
{"formula": "Pt2InGe", "space_group": "Pmmn", "property": "orbital make-up of the electronic states", "method": {"name": "r²SCAN, with Löwdin's projections of the states", "program": "our DFT code", "known_error": "In our tests on 61 crystals, our DFT code and VASP agreed within 0.05 eV on a centre and 1 point on a share nine times in ten, but another choice of orbitals often changes a share by 10 to 60% of itself, and typically moves a centre by 0.1 eV, or by 0.3 for an early metal's d and 0.7 for a metal's p."}, "notes": ["Our DFT code projects the states on free atoms' orbitals, made orthogonal by Löwdin's method, and our own script averages over energy, so counts and shares are approximate.", "A shell's centre is the mean energy of the middle 80% of its filled states, over all its element's atoms, and its marks are the means around their 10% and 90% points. Its count includes its share of the bonds, so a formally empty shell has one too.", "Energies are from the Fermi level, and states are counted down to −12 eV, or −17 for In 5s, In 5p, Ge 4s and Ge 4p. A shell may have gaps between its marks, so its centre is a mean and needn't be a level. Weight in a distant band can pull a mark far out, and the centre too.", "Densities of states are of both spins, and are converged to about 5%, except beside narrow peaks and in dips. Those at the Fermi level are averaged over about 0.1 eV, so beside a steep edge they take in its tail.", "The rest of the states lies in shells that aren't named, such as most elements' outer s, or in no orbital, as between the atoms. Most metals' empty p shells aren't projected on, so their neighbours' counts and shares take in part of that weight.", "These states are calculated without spin–orbit coupling, which would split In 5p and Pt 5d."], "values": {"filled_shells": {"Pt 5d": {"electrons_per_atom": 9.0, "centre_eV": -3.85, "lower_mark_eV": -6.0, "upper_mark_eV": -2.1}, "In 5s": {"electrons_per_atom": 1.2, "centre_eV": -5.9, "lower_mark_eV": -8.2, "upper_mark_eV": -1.5}, "In 5p": {"electrons_per_atom": 1.9, "centre_eV": -3.85, "lower_mark_eV": -8.2, "upper_mark_eV": -0.7}, "Ge 4s": {"electrons_per_atom": 1.5, "centre_eV": -9.23, "lower_mark_eV": -11.2, "upper_mark_eV": -2.3}, "Ge 4p": {"electrons_per_atom": 2.6, "centre_eV": -4.41, "lower_mark_eV": -7.2, "upper_mark_eV": -0.8}}, "states_at_the_fermi_level_per_eV_per_atom": 0.34, "mean_states_per_eV_per_atom_in_ranges_from_the_fermi_level": {"−1.5 to 0 eV": 0.31, "−0.3 to 0 eV": 0.33, "0 to 0.3 eV": 0.35, "0 to 1.5 eV": 0.37}, "shares_at_the_fermi_level_percent": {"Pt 5d": 30, "Ge 4p": 30, "In 5p": 22, "In 5s": 6, "Ge 4s": 4, "the rest": 8}, "states_at_the_fermi_level_per_eV_per_atom_of_its_element": {"Pt 5d": 0.2, "In 5s": 0.079, "In 5p": 0.3, "Ge 4s": 0.059, "Ge 4p": 0.4}}, "structure": {"origin_choice": 2, "cell": {"a": 3.925, "b": 5.475, "c": 6.898}, "sites": [["Pt", "4e", 0.25, 0.0011, 0.2194], ["In", "2a", 0.25, 0.25, 0.5739], ["Ge", "2b", 0.25, 0.75, 0.9094]], "relaxed_in": "r²SCAN", "starting_structure": "a calculated one from the Alexandria database"}, "ground_state": {"method": "r²SCAN", "program": "our DFT code", "energy_above_hull_meV_per_atom": 1, "magnetic_order": "none"}, "notes_on_the_results": {"notes": ["Within 1.5 eV of the Fermi level the density of states, per eV and atom and averaged over about 0.1 eV, is highest (0.46) at +1.05 eV. Within 1.5 eV of the Fermi level it is lowest (0.27) at −1.25 eV.", "The remaining notes are on the crystal's structure and ground state.", "The crystal's relaxation began in space group P2_1/m with 8 atoms in the primitive cell, and ended within 0.03 Å of the higher symmetry of space group Pmmn."]}, "run_times": {"this_property": ["Our DFT code, r²SCAN single point with density of states (8 atoms, 315 k-points, 2,040-point k-mesh for the density of states): 39 s on 16 vCPUs (AMD EPYC)."]}}